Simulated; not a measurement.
{"formula": "CaZrV2O8", "space_group": "I-4m2", "property": "point defect", "of": {"defect": "interstitial H"}, "method": {"name": "HSE06 supercell at one k-point, with the atoms held where r²SCAN left them after a search in PBEsol, and corrected for its size", "program": "VASP 6.6.1, with our DFT code for the band gap and the permittivities, and pydefect 0.10.1 for the correction"}, "notes": ["Charges from +1 to −1 were calculated, in a supercell of 72 atoms whose images lie 9.9 Å apart. There, at one mean-value k-point, away from Γ, VASP relaxed twelve defect structures with PBEsol, and then, with r²SCAN, the best at each charge that the defect held. A relaxation stops, often at its first step in the second functional, once it is predicted to gain under 4 meV more in the first or 8 meV in the second, and that gain is counted. One that runs out of steps may have up to 50 meV left. The size correction (after Kumagai and Oba) uses a static permittivity of 13 to 21 by axis.", "Only its likeliest places were calculated, so a lower one may have been missed. Only the nearest neighbours are listed, so longer bonds may be left out.", "In such a compound of V, HSE06's gap may be too wide as well as too narrow, and the levels' depths err with it.", "The remaining notes are on the crystal's structure and ground state.", "In our tests on thirteen oxides of pentavalent V, the gap in r²SCAN was from 13% narrower than the measured one to 30% wider, and more often wider."], "caution": "Some of these results are doubtful; see the notes after them.", "values": {"host_band_gap_eV": 3.98, "stable_charges": [1, 0], "further_charges_may_be_stable": true, "transition_levels": [{"charges": "+1/0", "above_valence_band_eV": 3.12, "below_conduction_band_eV": 0.86}]}, "structure": {"cell": {"a": 7.011, "c": 6.143}, "sites": [["Ca", "2a", 0, 0, 0], ["Zr", "2c", 0, 0.5, 0.25], ["V", "2b", 0, 0, 0.5], ["V", "2d", 0, 0.5, 0.75], ["O", "8i", 0.1964, 0, 0.6649], ["O", "8i", 0.3219, 0, 0.0612]], "relaxed_in": "r²SCAN", "starting_structure": "a calculated one from the Materials Project"}, "ground_state": {"method": "r²SCAN", "program": "our DFT code", "energy_above_hull_meV_per_atom": 0, "magnetic_order": "none"}, "notes_on_the_results": {"notes": ["VASP then ran HSE06 on three of the defect's structures and on the perfect cell, with the atoms held. Those are the states that were stable in r²SCAN or might become so, and the hybrid hasn't tested any other charge. The valence-band top is the perfect cell's highest level, moved by r²SCAN's step from its k-point to the true top, and the gap of 4.0 eV is HSE06's by our DFT code.", "As the Fermi level rises through the gap, the defect's charge goes from +1 to 0. (+1/0) lies 3.12 eV above the valence-band top and 0.86 eV below the conduction-band bottom. No negative state was found to be stable in the gap (but no starting structure put a second electron into the first one's distortion).", "Counting from the valence-band top, the study from r²SCAN's energies, in the same gap, has (+1/0) at 3.09 eV. That study's energy at a charge of 0 isn't plain r²SCAN's, whose self-interaction tends to spread a carrier. The trapped electron's energy is taken from its orbital, as calculated in the same structure without that carrier.", "At a charge of +1, it has 1 O at 1.01 Å. At a charge of 0, with one unpaired electron and 90% of the atoms' spin on one V, it has 1 O at 0.99 Å.", "At a charge of 0, HSE06 leaves a force of 0.7 eV/Å, net of any in the perfect cell, on an atom, so that state might gain up to some tenths of an eV by relaxing. With self-interaction taken out, the study in r²SCAN traps an electron 0.90 eV from the conduction-band bottom, at a charge of 0. Methods can differ by half an eV or more on such a carrier, even on one structure."], "on_the_method": {"known_error": "This sort of defect wasn't checked systematically, but donors' levels deeper than 0.1 eV were 0.3 eV from measured ones on average, and anion vacancies' 0.5 eV."}}, "run_times": {"this_property": ["Our DFT code, r²SCAN single point (12 atoms, 4×4×4 k-mesh): 4 s on 4 vCPUs (AMD EPYC 9R45).", "Our DFT code, HSE06 single point with band energies (12 atoms, 4×4×4 k-mesh, bands at 1 k-point): 28 s on 16 vCPUs (AMD EPYC).", "Our DFT code, r²SCAN single point with band energies (12 atoms, 5×5×5 k-mesh, bands at 4 k-points): 8 s on 4 vCPUs (AMD EPYC).", "Our DFT code, r²SCAN DFPT Γ-point phonons, permittivity and Born charges with their ground state (12 atoms, 5×5×5 k-mesh, further k-points of its own for the field's response): 1.8 min on 4 vCPUs (Intel Xeon Platinum 8488C).", "pydefect, finite-size charge corrections, 19 runs: 2 to 3 s each on 4 vCPUs, summing to 48 s.", "Its runs, timed or not, include those on the perfect crystal, and the semilocal search for the defect's structures."]}}